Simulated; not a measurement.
{"material": "rutile TiO₂ with 3 Zr for Ti in 8 formula units, with its cations in a quasi-random order, stress-free", "wanted": "its energy against competing phases", "series": ["rutile TiO₂ with n times 1 Zr for Ti, with its cations in a quasi-random order, stress-free: the share changes", "rutile TiO₂ with 3 M for Ti in 8 formula units, with its cations in a quasi-random order, stress-free: M changes"], "method": "Plane-wave PAW DFT in VASP 6.6.1 (a patched build, r10 and r13), at 0 K and without spin, in a neutral periodic cell, Ti₅Zr₃O₁₆. It has a cutoff of 600 eV, mostly the GW potentials, a correction for Pulay stress, and 16 k-points, moved a quarter of a step off Γ. Its cations' order is the one in that cell whose pair correlations are nearest to a random alloy's. The learned potential PET-MAD searched for distortions from 34 shaken starts, and PBEsol relaxed its lowest 2 minima and went on from the lowest. As the cell repeats, its added Zr atoms form endless rows of sites under 4.7 Å apart. Each functional relaxed the atoms and the lattice itself, and went on downhill wherever a vibration at Γ was unstable, alone or with a strain, whose stiffness was taken from the learned potential. So only distortions with this cell's period were tried. Each other phase has its own search and relaxations, in a cell and on a k-mesh of its own. The α-PbO₂-type, brookite and baddeleyite-type cells had no test of their vibrations in DFT. Since the functionals then had different forms of the α-PbO₂-type cell, r²SCAN+rVV10, PBEsol and the LDA each relaxed another functional's form too. That gave no minimum of this phase over 0.5 meV per formula unit below the one that each functional already had, which may be such a form itself. Since the functionals then had different forms of the baddeleyite-type cell, r²SCAN+rVV10 and the LDA each relaxed another functional's form too. That gave no minimum of this phase over 0.5 meV per formula unit below the one that each functional already had, which may be such a form itself. HSE06's energies are for the r²SCAN+rVV10 structures, as PBEsol's on a fine k-mesh plus the hybrid's change from it on a coarse one.", "definitions": "A formula unit is that of the undoped host, TiO₂, with its share of any added or missing atoms. Energies have no zero-point or thermal part, and no surfaces. A cell's framework is the bonds of the cations on Ti's sites, up to 1.3 times each one's mean length. The cell counts as its phase while it keeps most of the ideal framework's bonds, gains few others, and keeps roughly its shape, so it may be tilted, distorted, or rebuilt around a dopant. Coordinations are Hoppe's effective ones.", "known_errors": ["Against measurements, where the first method is judged by marks that were set beforehand.", "The enthalpy from undoped rutile to anatase, brookite and α-PbO₂-type TiO₂, in r²SCAN+rVV10, PBEsol, the LDA and HSE06: 3 changes are off by 169%, 287%, 240% and 305% of their mean size (mark 50%); the sign is right in 0, 0, 0 and 0 of 3 (mark 100%). That misses.", "Every method here puts undoped anatase, brookite and α-PbO₂-type TiO₂ below rutile, though all three are measured to lie above it.", "In four cases, finer k-meshes moved these energies by up to 1.5 meV per formula unit (6% of that difference), and HSE06's by up to 4 meV (1% of that one).", "A doped cell is one arrangement, and not an average over them. So the arrangement, and the cell's shape, can decide the sign of a change, and of a trend with the share.", "The learned potential slightly favours polar forms. Of the first 135 cells that were searched again from another seed, two ended lower, by 1 and 4 meV per formula unit. "], "doubts": ["Some of these results are doubtful; see the notes after them."], "the anatase phase's energy over the rutile one's, in meV per formula unit": {"r²SCAN+rVV10": -9.7, "PBEsol": -72.8, "LDA": -45.2, "HSE06": -100.4, "methods_agree_on_the_sign": "yes"}, "the α-PbO₂-type phase's energy over the rutile one's, in meV per formula unit": {"r²SCAN+rVV10": -52.2, "PBEsol": -42.8, "LDA": -57.3, "HSE06": -26.8, "methods_agree_on_the_sign": "yes"}, "the brookite phase's energy over the rutile one's, in meV per formula unit": {"r²SCAN+rVV10": -37.9, "PBEsol": -58.2, "LDA": -61.9, "HSE06": -48.3, "methods_agree_on_the_sign": "yes"}, "the baddeleyite-type phase's energy over the rutile one's, in meV per formula unit": {"r²SCAN+rVV10": -34.2, "PBEsol": -53.0, "LDA": -106.6, "HSE06": 26.7, "methods_agree_on_the_sign": "no"}, "changes": {"from": "rutile TiO₂, stress-free", "the anatase phase's energy over the rutile one's, in meV per formula unit": {"r²SCAN+rVV10": -5.4, "PBEsol": -10.0, "LDA": -10.6, "HSE06": -9.1, "methods_agree_on_the_sign": "yes"}, "the α-PbO₂-type phase's energy over the rutile one's, in meV per formula unit": {"r²SCAN+rVV10": -25.6, "PBEsol": -20.4, "LDA": -28.8, "HSE06": -20.6, "methods_agree_on_the_sign": "yes"}, "the brookite phase's energy over the rutile one's, in meV per formula unit": {"r²SCAN+rVV10": -22.2, "PBEsol": -16.9, "LDA": -30.5, "HSE06": -7.5, "methods_agree_on_the_sign": "yes"}, "the baddeleyite-type phase's energy over the rutile one's, in meV per formula unit": {"r²SCAN+rVV10": -89.1, "PBEsol": -66.9, "LDA": -63.9, "HSE06": -99.6, "methods_agree_on_the_sign": "yes"}}, "each_phase_in_r²SCAN+rVV10": {"rutile": {"space_group": "Cm", "a_b_c_A": [4.696, 4.701, 3.068], "volume_per_formula_unit_A3": 33.86, "mean_bond_A_and_coordination": {"Ti": [1.96, 5.7], "Zr": [2.078, 5.9]}, "framework's_bonds": {"ideal": 48, "lost": 0, "new": 0}, "largest_shift_from_an_ideal_site_A": 0.17, "HSE06_gap_eV": 3.79}, "anatase": {"space_group": "P2", "a_b_c_A": [3.858, 3.858, 10.015], "volume_per_formula_unit_A3": 37.26, "mean_bond_A_and_coordination": {"Zr": [2.072, 6.0], "Ti": [1.956, 5.8]}, "framework's_bonds": {"ideal": 48, "lost": 0, "new": 0}, "largest_shift_from_an_ideal_site_A": 0.14, "HSE06_gap_eV": 3.82}, "α-PbO₂-type": {"space_group": "P1", "a_b_c_A": [4.752, 5.579, 4.977], "volume_per_formula_unit_A3": 32.98, "mean_bond_A_and_coordination": {"Zr": [2.072, 5.7], "Ti": [1.941, 5.3]}, "framework's_bonds": {"ideal": 48, "lost": 0, "new": 0}, "largest_shift_from_an_ideal_site_A": 0.21, "HSE06_gap_eV": 4.57}, "brookite": {"space_group": "P1", "a_b_c_A": [9.64, 5.475, 5.18], "volume_per_formula_unit_A3": 34.15, "mean_bond_A_and_coordination": {"Ti": [1.944, 5.6], "Zr": [2.097, 6.0]}, "framework's_bonds": {"ideal": 48, "lost": 0, "new": 1}, "largest_shift_from_an_ideal_site_A": 0.65, "HSE06_gap_eV": 4.42}, "baddeleyite-type": {"space_group": "P1", "a_b_c_A": [4.937, 4.974, 5.206], "volume_per_formula_unit_A3": 31.6, "mean_bond_A_and_coordination": {"Zr": [2.114, 6.6], "Ti": [1.979, 5.8]}, "framework's_bonds": {"ideal": 56, "lost": 1, "new": 0}, "largest_shift_from_an_ideal_site_A": 0.37, "HSE06_gap_eV": 4.27}}, "notes_on_the_results": {"doubts": ["The α-PbO₂-type cell ends in another form in the LDA than in r²SCAN+rVV10 and PBEsol, so their values are for different structures, in which some distances differ by about 0.6 Å or more, even at one volume.", "The α-PbO₂-type cell is partly rebuilt, since in the LDA its framework has 2 bonds that the ideal phase lacks.", "The brookite cell is partly rebuilt, since its framework has 1 bond that the ideal phase lacks.", "The baddeleyite-type cell may be better seen as another phase, since in r²SCAN+rVV10 1 of its Ti's octahedra has twisted into a trigonal prism."]}, "run_times": ["a search with the learned potential PET-MAD, 5 runs (24 atoms): 71 to 145 s each on 16 vCPUs (AMD EPYC, Intel Xeon).", "PBEsol relaxation in VASP, 12 runs (24 atoms): 73 to 570 s each on 16 vCPUs (AMD EPYC, Intel Xeon).", "PBEsol forces on displaced atoms in VASP, 10 runs (24 atoms): 597 to 1,429 s each on 16 vCPUs (AMD EPYC, Intel Xeon).", "r²SCAN+rVV10 relaxation in VASP, 7 runs (24 atoms): 270 to 1,144 s each on 16 vCPUs (AMD EPYC, Intel Xeon).", "PBEsol permittivity and Born charges by perturbation theory in VASP, 3 runs (24 atoms): 503 to 1,409 s each on 16 vCPUs (AMD EPYC).", "r²SCAN+rVV10 forces on displaced atoms in VASP, 6 runs (24 atoms): 852 to 1,551 s each on 16 vCPUs (AMD EPYC, Intel Xeon).", "LDA relaxation in VASP, 7 runs (24 atoms): 78 to 1,441 s each on 16 vCPUs (AMD EPYC, Intel Xeon).", "LDA forces on displaced atoms in VASP, 6 runs (24 atoms): 196 to 881 s each on 16 vCPUs (AMD EPYC, Intel Xeon).", "r²SCAN+rVV10 relaxation under constant forces in VASP (24 atoms): 1,171 s on 16 vCPUs (Intel Xeon).", "r²SCAN+rVV10 levels on a fine mesh in VASP (24 atoms): 720 s on 16 vCPUs (AMD EPYC).", "PBEsol relaxation under constant forces in VASP (24 atoms): 291 s on 16 vCPUs (Intel Xeon).", "PBEsol levels on a fine mesh in VASP, 6 runs (24 atoms): 209 to 653 s each on 16 vCPUs (AMD EPYC, Intel Xeon).", "LDA permittivity and Born charges by perturbation theory in VASP (24 atoms): 1,009 s on 16 vCPUs (Intel Xeon).", "LDA relaxation under constant forces in VASP (24 atoms): 263 s on 16 vCPUs (Intel Xeon).", "LDA levels on a fine mesh in VASP (24 atoms): 269 s on 16 vCPUs (AMD EPYC).", "HSE06 single point in VASP, 5 runs (24 atoms): 614 to 838 s each on 32 vCPUs (AMD EPYC).", "dielectric-dependent hybrid single point in VASP (24 atoms): 576 s on 32 vCPUs (AMD EPYC)."]}